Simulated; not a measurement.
{"formula": "CoNi15Zn4", "space_group": "P4/mmm", "property": "relaxed structure and formation energy", "method": {"name": "r²SCAN", "program": "dft", "known_error": "On magnetic metals in our tests, it missed measured formation enthalpies by 0.08 eV per atom and volumes by 2% on average. Its competing phases and elements may have used any of our builds. Put on one zero, their energies agreed within 0.13 meV per atom in nine of ten, but about one magnetic run in fifty ended in another state."}, "notes": ["A learned potential took the relaxation's first steps, and DFT finished it. No distortion of lower symmetry was looked for, except any that an order of spins or orbitals brings, so the crystal may be unstable against one.", "The hull is built from a list of measured and predicted phases of these elements, in the same method. Most of those were relaxed by a learned potential and then loosely by DFT, which in a few left the potential's cell as it was.", "In our tests the cohesive energies of 22 transition metals missed by 0.4 eV per atom on average, and a compound carries its elements' errors in proportion.", "The states at the Fermi level are averaged over about 0.1 eV.", "A label such as Ni1 counts that element's sites, in the structure's order.", "The formation energy is relative to ferromagnetic fcc Co (lower in r²SCAN than its usual form), ferromagnetic fcc Ni and hcp Zn.", "Our list of phases has no other structure of this formula, so none was compared.", "r²SCAN puts the magnetic metals Cr, Fe and Co too low in energy beside many of their compounds, so one that has been made can seem unstable, most of all where that element is among its competing phases. In our tests, the formation energies of CoSb, Co₂P, Zr₂Co, HfCo₂, FeGe, FeSi and Cr₃Si lay about 0.1 to 0.2 eV per atom above measured ones, but those of Pt's alloys with Cr or Fe (CrPt₃, FePt, FePt₃ and Fe₃Pt) lay about as far below.", "r²SCAN can give a metal moments that are too large, or that the real one lacks, and can choose the wrong order."], "values": {"formation_energy_eV_per_atom": -0.088, "energy_above_hull_meV_per_atom": 16, "cohesive_energy_eV_per_atom": 4.11, "band_gap_eV": 0.0, "states_at_fermi_level_per_eV_per_atom": 0.65, "unenhanced_sommerfeld_coefficient_mJ_per_K2_per_mol_of_atoms": 1.52, "density_g_per_cm3": 9.12, "volume_Å3_per_atom": 10.93, "magnetic_order": "ferromagnetic", "kind_of_order_is_decided_in_this_method": true, "net_moment_μB_per_formula_unit": 10.07, "dimensions_of_bonding": 3, "is_polar": false, "nearest_neighbours_Å": {"Co–Ni": 2.45, "Ni–Ni": 2.45, "Ni–Zn": 2.49}, "neighbours": {"Co": "12 Ni (8 at 2.45 and 4 at 2.49 Å) [cuboctahedron]", "Ni1": "8 Ni at 2.45 Å and 4 Co at 2.49 Å [cuboctahedron]", "Ni2, Ni3, Ni4 and Ni6": "8 Ni at 2.49 to 2.51 Å and 4 Zn at 2.49 to 2.50 Å [cuboctahedron]", "Ni5": "2 Co at 2.45 Å, 8 Ni (2 at 2.45, 4 at 2.49 and 2 at 2.51 Å) and 2 Zn at 2.52 Å [cuboctahedron]", "Zn1 and Zn2": "12 Ni at 2.49 to 2.52 Å [cuboctahedron]"}, "shortest_distances_of_other_pairs_Å": {"Co–Zn": 3.51, "Co–Co": 3.52, "Zn–Zn": 3.52}, "lowest_mixture_of_other_formulas": [{"formula": "CoNi8", "space_group": "I4/mmm", "share_of_atoms": 0.45, "formation_energy_eV_per_atom": -0.007, "structure_is_from": "Alexandria"}, {"formula": "NiZn", "space_group": "P4/mmm", "share_of_atoms": 0.4, "formation_energy_eV_per_atom": -0.254, "structure_is_from": "the Materials Project"}, {"formula": "Ni", "share_of_atoms": 0.15}], "energy_above_that_mixture_meV_per_atom": 16}, "structure": {"cell": {"a": 3.52, "c": 17.643}, "sites": [["Co", "1a", 0, 0, 0], ["Ni", "1c", 0.5, 0.5, 0], ["Ni", "2e", 0, 0.5, 0.5], ["Ni", "2h", 0.5, 0.5, 0.1981], ["Ni", "2h", 0.5, 0.5, 0.3995], ["Ni", "4i", 0, 0.5, 0.0964], ["Ni", "4i", 0, 0.5, 0.2988], ["Zn", "2g", 0, 0, 0.1988], ["Zn", "2g", 0, 0, 0.3995]], "relaxed_in": "r²SCAN", "before_relaxation": {"source": "a calculated one from the Alexandria database", "space_group": "P4/mmm", "cell": {"a": 3.563, "c": 17.863}, "sites": [["Co", "1a", 0, 0, 0], ["Ni", "1c", 0.5, 0.5, 0], ["Ni", "2e", 0, 0.5, 0.5], ["Ni", "2h", 0.5, 0.5, 0.1974], ["Ni", "2h", 0.5, 0.5, 0.3995], ["Ni", "4i", 0, 0.5, 0.0959], ["Ni", "4i", 0, 0.5, 0.2986], ["Zn", "2g", 0, 0, 0.1984], ["Zn", "2g", 0, 0, 0.3993]]}}, "notes_on_the_results": {"notes": ["The relaxed crystal is itself among the listed phases, one from Alexandria."]}, "run_times": {"relaxation_and_ground_state": ["The learned potential PET-OMat, first guess at the structure, which DFT may not use (20 atoms): 7 s on 4 vCPUs (AMD EPYC).", "r²SCAN single point, 6 runs (20 atoms): from 25 s (144 k-points, light settings) to 1.9 min (144 k-points, spin-polarised, light settings) on 4 vCPUs (Intel Xeon), summing to 6.4 min.", "r²SCAN single point, 9 runs (spin-polarised): from 21 s (20 atoms, 196 k-points, light settings) to 2.8 min (80 atoms, 50 k-points, light settings) on 16 vCPUs (Intel Xeon), summing to 14 min.", "r²SCAN relaxation, 3 runs (spin-polarised): from 62 s (20 atoms, 256 k-points, 6 steps) to 3.6 min (40 atoms, 288 k-points, 4 steps) on 16 vCPUs (Intel Xeon), summing to 6.2 min.", "r²SCAN single point, with its SCF unconverged, 3 runs (spin-polarised, light settings): from 7.0 min (40 atoms, 81 k-points) to 45 min (80 atoms, 49 k-points) on 16 vCPUs, summing to 74 min.", "r²SCAN single point, 3 runs (40 atoms, spin-polarised, light settings): from 7.3 min (98 k-points) to 92 min (81 k-points) on 16 vCPUs, summing to 1.9 h.", "r²SCAN single point (40 atoms, 72 k-points, spin-polarised, light settings): 22 min on 32 vCPUs (Intel Xeon).", "r²SCAN single point, out of memory (80 atoms, 49 k-points, spin-polarised, light settings): 3 s on 16 vCPUs (Intel Xeon).", "r²SCAN single point with band energies (20 atoms, 968 k-points, bands at 130 k-points, spin-polarised): 3.1 min on 16 vCPUs (Intel Xeon).", "Together these used 69 vCPU-hours."]}}